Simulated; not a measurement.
{"title": "Electromigration barriers: the Al adatom on Cu2Al3(0001)", "crystal": {"formula": "Cu2Al3", "structure": "D513", "space group": "P-3m1 (164)", "r²SCAN conventional cell's edges in Å, and its angles": [4.102, 4.102, 4.992, 90.0, 90.0, 120.0]}, "face": "A bare cut whose top atoms have shifted to the lowest form that was found within its own cell. The learned potentials PET-MAD and PET-OMat searched each of this plane's 5 cuts for such forms, and DFT relaxed their lowest few. Such a form can have a whole layer shifted, or atoms exchanged. Another cut was the lowest before that search, but in deeper slabs this form lies 0.09 J/m² (about 7% of the plane's surface energy) under it in r²SCAN. The lower one is richer in Al, so their order is that for a stoichiometric bulk's chemical potentials at 300 °C, and can reverse in a bulk that is short of Al. There was no search for a wider reconstruction. It has Al outermost. Those cuts are all between whole layers. A face with only part of its top layer wasn't among them, and can be lower.", "method": "Plane-wave PAW DFT, in a periodic slab of 90 atoms, 8.9 Å thick, with its lowest layers held, about 15 Å of vacuum and a dipole correction, at the perfect crystal's lattice at 0 K, with no spin–orbit coupling or zero-point energy. The learned potential PET-MAD proposed the starting structures, and gives none of the values. Structures and vibrations are r²SCAN's, without spin, with 0.25 eV of Gaussian smearing and k-points about 0.26 Å⁻¹ apart. Energies are single points on an interpolated mesh that is twice as fine, extrapolated from 0.15 eV of smearing to none, each with a search for lower electronic and magnetic states at 0.29 Å⁻¹. PBEsol and RPBE take those structures, scaled to their own volumes of the crystal. The smooth cutoff's middle is 450 eV in r²SCAN and 360 eV in the others.", "lab_check": "This method missed its lab check. The main method differed from 11 measured barriers of a metal's own adatom, on faces of Al, Cu, Ir, Rh and W, by 22% on average (9 too high), and gave no value for 1 more. Our limit for passing is 20%. Vacancies, formation energies and compounds' faces are unchecked.", "our_tests": "In r²SCAN, on pure metals, larger slabs moved 47 defects' easiest barriers on average by 5% of their mean size (0.29 eV at most, and 8 by over 10%), their formation energies by 10% (0.22 eV, and 22), and 39 activation energies by 4% (0.28 eV, and 7). Denser k-points moved barriers and activation energies by under 1% on average, and δD's prefactor by up to twofold. Compounds' faces weren't tested so. A search can miss a lower form or route. ", "about": "As this defect travels it carries 1 Al atom with it. A migration barrier is the highest saddle of the lowest route found on which the defect advances without end, over the lowest form that has the same atoms, which needn't lie on that route. How much it carries depends on its number too, so the activation energy adds its formation energy, with atoms taken from or given to the bulk. That is an effective energy at 300 °C, with the chemical potentials that the bulk's single defects set at the exact composition. δD is its number per area in equilibrium, with its vibrations' entropy, times its diffusion coefficient and an atom's volume, on a terrace with no steps or thermal expansion. Neither δD nor the activation energy is given where it forms for under 0.15 eV in this slab, since a face with so cheap a defect wouldn't stay in this form. Rates are from classical harmonic transition-state theory, with the forms in equilibrium with each other, and are poor for barriers under about 0.15 eV. All methods use r²SCAN's vibrations of all the free atoms, in which any mode under 0.7 THz counts as that, but for a saddle's unstable one. Diffusion is that of a walk on the listed hops. A hop with no prefactor of its own takes that of r²SCAN's limiting one, and a form with no vibrations of its own takes the entropy of r²SCAN's lowest. The walk's count of parallel paths can be threefold off. The temperatures stand for a working chip, an accelerated test and the hottest step in making its wiring, at zero pressure. The current's force isn't calculated here. Lengths are in Å, volumes in Å³, charges in e and moments in μB. Directions have three indices. Bader charges are rough, and are left out where the program found their basins unstable.", "search": {"about": "The potential tried the extra atom's hops, alone and in exchange with a neighbour. The defect could have at most two further misplaced atoms or empty sites, within about 5 Å, and no deeper than 1.6 Å. That width left out its displaced neighbours. It sought no saddle over 7 eV. r²SCAN screened the likely hops by single points, and refined the lowest routes by climbing-image elastic bands.", "on the potential": {"forms": 4, "elastic bands": 33}, "in r²SCAN": {"single points": 8, "relaxations": 2, "elastic bands": 1}}, "supercell": [[6.1526, -10.6565, 0.0], [6.1526, 10.6565, 0.0], [0.0, 0.0, 24.0]], "top layers of the clean face, in r²SCAN": {"Al": {"mean Bader charge": 1.35}, "Cu": {"mean Bader charge": -2.72}}, "forms, with energies over each method's lowest": [{"form": 1, "energy, eV": {"r²SCAN": 0.0, "PBEsol": 0.0, "RPBE": 0.0}, "in r²SCAN": {"parts": [{"part": "Al adatom", "height over the top": 0.9, "straight beneath": "Al, 2.6 down", "neighbours": {"Al": "1 at 2.60, 3 at 2.64", "Cu": "3 at 2.76"}, "Bader charge": 0.44}], "structure": {"elements, in order": "Al18Cu18Al37Cu18", "positions": [[0.0, 0.0, 7.297], [2.0509, 1.1841, 9.0453], [2.0509, 3.5522, 7.297], [4.1017, 4.7362, 9.0453], [4.1017, 7.1044, 7.297], [6.1526, 8.2884, 9.0453], [2.0509, -3.5522, 7.297], [4.1017, -2.3681, 9.0453], [4.1017, 0.0, 7.297], [6.1526, 1.1841, 9.0453], [6.1526, 3.5522, 7.297], [8.2034, 4.7362, 9.0453], [4.1017, -7.1044, 7.297], [6.1526, -5.9203, 9.0453], [6.1526, -3.5522, 7.297], [8.2034, -2.3681, 9.0453], [8.2034, 0.0, 7.297], [10.2543, 1.1841, 9.0453], [2.0509, 1.1841, 6.5], [4.1017, 2.3681, 8.0941], [4.1017, 4.7362, 6.5], [6.1526, 5.9203, 8.0941], [6.1526, 8.2884, 6.5], [2.0509, -1.1841, 8.0941], [4.1017, -2.3681, 6.5], [6.1526, -1.1841, 8.0941], [6.1526, 1.1841, 6.5], [8.2034, 2.3681, 8.0941], [8.2034, 4.7362, 6.5], [4.1017, -4.7362, 8.0941], [6.1526, -5.9203, 6.5], [8.2034, -4.7362, 8.0941], [8.2034, -2.3681, 6.5], [10.2543, -1.1841, 8.0941], [10.2543, 1.1841, 6.5], [6.1526, -8.2884, 8.0941], [4.117, 2.3769, 10.6209], [-0.0118, -0.0069, 12.2978], [4.0981, -2.3706, 13.9696], [4.2008, 2.4253, 15.4521], [6.1502, 5.9217, 10.6336], [2.051, 3.5658, 12.2979], [6.153, 1.1886, 13.9696], [6.1564, 5.9181, 15.448], [2.0509, -1.2017, 10.6209], [4.0961, 7.1076, 12.3217], [8.2036, 4.7363, 13.9431], [2.051, -1.2979, 15.4523], [6.1572, -1.1867, 10.622], [2.0509, -3.5605, 12.3148], [6.1486, -5.9222, 13.9697], [6.1658, -1.1917, 15.4122], [8.2034, 2.3653, 10.6335], [4.1136, -0.0068, 12.2979], [8.2033, -2.3681, 13.9466], [8.2034, 2.3725, 15.4481], [4.1042, -4.7348, 10.6335], [6.1599, 3.5564, 12.3148], [10.2539, 1.1885, 13.9696], [4.0979, -4.7384, 15.4481], [8.2035, -4.7309, 10.6221], [4.0945, -7.1002, 12.3148], [2.0509, 1.1841, 13.737], [8.2035, -4.7209, 15.4122], [10.2497, -1.1867, 10.6221], [6.1582, -3.5489, 12.3217], [4.1058, 4.7344, 13.9696], [10.2409, -1.1918, 15.4119], [6.1374, -8.2796, 10.621], [8.2034, -0.0065, 12.3217], [6.1563, 8.2859, 13.9696], [6.0541, -8.2315, 15.4524], [2.0514, 1.1845, 16.3382], [2.0508, 1.184, 11.4007], [4.0469, 0.0317, 14.8281], [4.0983, 4.7361, 11.4688], [6.1802, 3.5682, 14.7834], [6.151, 8.2915, 11.4688], [2.0508, -3.5838, 14.7835], [4.1034, -2.365, 11.4688], [6.1495, -3.554, 14.7897], [6.1507, 1.1811, 11.4688], [8.2034, 0.0036, 14.7897], [8.2035, 4.7363, 11.4489], [4.0743, -7.0885, 14.7834], [6.1562, -5.9204, 11.4689], [2.051, 3.489, 14.828], [8.2034, -2.3681, 11.4561], [4.1048, 7.1026, 14.7898], [10.2562, 1.1811, 11.4688], [0.0547, 0.0316, 14.8279]]}}}], "hops, with energies likewise": [{"hop": 1, "from form": 1, "to form": 1, "moves": ["Al goes 2.48 Å, from off the sites to Al's site", "Al goes 2.48 Å, from Al's site to off the sites"], "saddle, eV": {"r²SCAN": 0.87, "PBEsol": 0.8, "RPBE": 0.72}, "r²SCAN Vineyard prefactor from form 1, THz": 43.0}], "directions": {"in any direction": {"the hops in one period of r²SCAN's route, each in some orientation and sense": [1], "limiting hop": {"r²SCAN": 1, "PBEsol": 1, "RPBE": 1}, "migration barrier, eV": {"r²SCAN": 0.87, "PBEsol": 0.8, "RPBE": 0.72, "spread": "0.15 eV, or 18% of their mean size"}, "rates": {"r²SCAN unstable mode, i THz": 1.1, "r²SCAN Vineyard prefactor from form 1, in the fixed cell, THz": 43.0, "log10 of the passages over one such saddle each way, per second, over the number of defects in the lowest form": {"100 °C": {"r²SCAN": 1.9, "PBEsol": 2.8, "RPBE": 3.9, "spread": 2.0}, "300 °C": {"r²SCAN": 6.0, "PBEsol": 6.6, "RPBE": 7.3, "spread": 1.3}, "400 °C": {"r²SCAN": 7.1, "PBEsol": 7.6, "RPBE": 8.2, "spread": 1.1}}}, "log10 of the defect's own diffusion coefficient at 300 °C, in cm²/s": {"r²SCAN": -8.6, "PBEsol": -8.0, "RPBE": -7.3}, "limiting saddle, in r²SCAN": {"moving atoms": [{"element": "Al", "off the straight line": 0.14, "neighbours": {"Cu": "1 at 2.50, 1 at 2.53", "Al": "1 at 2.58, 1 at 2.83, 1 at 2.87, 1 at 2.97"}, "Bader charge": 0.69}, {"element": "Al", "off the straight line": 0.14, "neighbours": {"Cu": "1 at 2.50, 1 at 2.53", "Al": "1 at 2.58, 1 at 2.83, 1 at 2.87, 1 at 2.97"}, "Bader charge": 0.69}], "structure": {"elements, in order": "Al18Cu18Al37Cu18", "positions": [[0.0, 0.0, 7.297], [2.0509, 1.1841, 9.0453], [2.0509, 3.5522, 7.297], [4.1017, 4.7362, 9.0453], [4.1017, 7.1044, 7.297], [6.1526, 8.2884, 9.0453], [2.0509, -3.5522, 7.297], [4.1017, -2.3681, 9.0453], [4.1017, 0.0, 7.297], [6.1526, 1.1841, 9.0453], [6.1526, 3.5522, 7.297], [8.2034, 4.7362, 9.0453], [4.1017, -7.1044, 7.297], [6.1526, -5.9203, 9.0453], [6.1526, -3.5522, 7.297], [8.2034, -2.3681, 9.0453], [8.2034, 0.0, 7.297], [10.2543, 1.1841, 9.0453], [2.0509, 1.1841, 6.5], [4.1017, 2.3681, 8.0941], [4.1017, 4.7362, 6.5], [6.1526, 5.9203, 8.0941], [6.1526, 8.2884, 6.5], [2.0509, -1.1841, 8.0941], [4.1017, -2.3681, 6.5], [6.1526, -1.1841, 8.0941], [6.1526, 1.1841, 6.5], [8.2034, 2.3681, 8.0941], [8.2034, 4.7362, 6.5], [4.1017, -4.7362, 8.0941], [6.1526, -5.9203, 6.5], [8.2034, -4.7362, 8.0941], [8.2034, -2.3681, 6.5], [10.2543, -1.1841, 8.0941], [10.2543, 1.1841, 6.5], [6.1526, -8.2884, 8.0941], [4.1173, 2.3681, 10.6261], [-0.0006, 0.0004, 12.2621], [4.0552, -2.3412, 13.9819], [4.0942, 2.3675, 15.4908], [6.1604, 5.9069, 10.6261], [2.0495, 3.5649, 12.2825], [6.1674, 1.2022, 13.9884], [6.1495, 5.9273, 15.4906], [2.065, -1.1922, 10.6041], [4.09, 7.0992, 12.2824], [8.1952, 4.7144, 13.9884], [0.6033, -2.0649, 16.2337], [6.1569, -1.1842, 10.6345], [2.069, -3.5583, 12.3015], [6.1548, -5.9417, 13.9665], [6.1563, -1.1852, 15.3851], [8.2061, 2.3666, 10.6432], [4.1162, -0.0126, 12.3015], [8.2232, -2.3592, 13.9665], [8.2197, 2.3588, 15.4683], [4.104, -4.7399, 10.6345], [6.1616, 3.547, 12.3449], [10.2812, 1.1686, 13.9899], [4.1046, -4.7387, 15.3851], [8.1961, -4.732, 10.6174], [4.0991, -7.1054, 12.3338], [2.069, 1.2025, 13.7449], [8.2022, -4.7354, 15.3775], [10.2395, -1.177, 10.6172], [6.1367, -3.543, 12.3291], [4.1216, 4.7248, 13.9833], [10.2828, -1.2097, 15.4613], [6.139, -8.2791, 10.6172], [8.2031, 0.0028, 12.3338], [6.1457, 8.2635, 13.7449], [6.1891, -8.3002, 15.4613], [2.09, 0.5102, 16.2338], [2.0541, 1.1781, 11.3975], [4.0777, 0.0247, 14.7953], [4.1059, 4.7339, 11.4758], [6.1575, 3.5494, 14.845], [6.1593, 8.2886, 11.3975], [2.0175, -3.5437, 14.7953], [4.1032, -2.3689, 11.4678], [6.1549, -3.5535, 14.7835], [6.1524, 1.1828, 11.4792], [8.2284, -0.0062, 14.8131], [8.2044, 4.7371, 11.4792], [4.1197, -7.1227, 14.8131], [6.1496, -5.919, 11.4666], [2.061, 3.5331, 14.7723], [8.2008, -2.3661, 11.4666], [4.1235, 7.1052, 14.7723], [10.2564, 1.1829, 11.4782], [0.0779, -0.0449, 14.8043]]}}}}, "for reference, copper's adatom on (111), calculated alike": {"migration barrier, eV": {"r²SCAN": 0.05, "PBEsol": 0.05, "RPBE": 0.05}, "activation energy, with its formation, eV": {"r²SCAN": 0.94, "PBEsol": 0.99, "RPBE": 0.75}}, "doubts": ["Some of these results are doubtful; see the notes after them."], "notes_on_the_results": {"doubts": ["In r²SCAN the Al adatom on (0001) forms for under 0.15 eV, so in equilibrium this face wouldn't stay in this form.", "In r²SCAN the Cu adatom on (0001) forms for under 0.15 eV, so in equilibrium this face wouldn't stay in this form."]}, "run_times": ["r²SCAN relaxation of the crystal, and its stresses in each functional, in the DFT code (5 atoms): 95 s on 16 vCPUs (AMD EPYC).", "r²SCAN relaxation of the clean face in the DFT code (10 atoms): 10 s on 16 vCPUs (Intel Xeon).", "r²SCAN relaxation, 3 runs (90 to 91 atoms): 11 to 17 s each on one H100.", "r²SCAN single point, with a search for lower electronic states, in the DFT code, 3 runs (90 to 91 atoms): 22 to 28 s each on one H100.", "PBEsol single point, with a search for lower electronic states, in the DFT code, 3 runs (90 to 91 atoms): 14 to 23 s each on one H100.", "RPBE single point, with a search for lower electronic states, in the DFT code, 3 runs (90 to 91 atoms): 14 to 17 s each on one H100.", "r²SCAN vibrations in the DFT code (90 atoms): 19 s on one H100.", "search for forms and paths on a learned potential (91 atoms): 469 s on 16 vCPUs (Intel Xeon).", "r²SCAN single points on proposed structures in the DFT code, 2 runs (91 atoms): 16 to 22 s each on one H100.", "r²SCAN climbing-image elastic band in the DFT code (91 atoms): 24 s on one H100.", "r²SCAN vibrations, for some of the atoms, in the DFT code, 5 runs (91 atoms): 67 to 75 s each on one H100."]}